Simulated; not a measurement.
{"title": "Selective deposition: a molecule's loss from a full layer of SiMe₂(C₂H₄CF₃)(NMe₂) [(dimethylamino)dimethyl(3,3,3-trifluoropropyl)silane] on bare W(110), by heat", "notation": "A star marks what is bound to the surface. Where an atom or a bond is called the face's, it may be the layer's.", "scope": "Only a few sorts of loss were searched, and “the by-product” is whatever leaves the layer. The molecule's going back as it came isn't among them. What a scission leaves on the metal wasn't followed further.", "series": [{"series": "Selective deposition: a molecule's loss from a layer of SiMe₂(C₂H₄CF₃)(NMe₂) [(dimethylamino)dimethyl(3,3,3-trifluoropropyl)silane] on each surface, by heat", "what_changes": "the surface"}, {"series": "Selective deposition: a molecule's loss from a layer of each inhibitor on bare W(110), by heat", "what_changes": "the inhibitor"}], "method": {"slab": "The slab was cut from the bulk crystal, with 4 atomic layers. The lowest 2 are held at the bulk's places. Its pattern was then repeated in a wider cell. It carries a layer of SiC₆H₁₃NF₃ and CH₃ from SiMe₂(C₂H₄CF₃)(NMe₂), held by Si–W and N–W bonds (SiMe₂(C₂H₄CF₃)(NMe₂) → SiC₆H₁₃NF₃* + CH₃*), with 2 in the cell, or 1.3 per nm². Learned potentials proposed that packing, and it's full by our own criterion. For each sort of loss up to three molecules were tried, from the half that the potential finds better held (or the nearest pairs, for a disulfide), and the easiest is given. A weaker one may go sooner, and the last ones later. For this record DFT relaxed all but the 42 held atoms of the slab's 140 (W₈₄Si₂C₁₄H₃₂N₂F₆), in a periodic cell of 12.94 by 12.94 Å at 118° (1.48 nm²) that is 30 Å high.", "dft": "Plane-wave PAW DFT, with a cutoff of 570 eV (around which the plane waves fade out), a 2×2 mesh of k-points shifted from Γ by 0.5 and 0.5 of a step, Gaussian smearing of 0.2 eV and a dipole correction. Structures were converged on r²SCAN+rVV10's own forces, to 0.03 eV/Å unless a doubt says otherwise, by our optimiser, in which a learned potential only chooses the next point. Each energy is then a single point with a search for lower electronic states, magnetic ones included. The values in optB88-vdW, rev-vdW-DF2 and RPBE are such single points on r²SCAN+rVV10's structures, and not those methods' own minima or saddles. RPBE has no dispersion term, so can put a state that dispersion binds, as it does a large adsorbed molecule, far too high.", "search_for_reactions": "The sorts of reaction were chosen by rule, from the molecule's groups and the face's sites. Each was searched with the potential PET-MAD (PET-MAD-S 1.6, learned from r²SCAN without spin), with D3(BJ) added, from many conformers at a few sites of each kind, by climbing from half-made bonds and by driving them. DFT followed the likeliest paths of the likeliest sorts, going by their tops and by how firmly their products are held. A product is its own path's, and a lower one may lie at another site. A saddle has a negative curvature in DFT, and was followed down on both sides. No barrier was searched for between the layer and a path's own start. A lower path, or another reaction altogether, may exist.", "warnings": "The optimiser's points go through the program's interface for dynamics, which can warn of a trajectory's energy whenever the search jumps to an unrelated structure. A real change of electronic state at a given structure shows against its single point, and is then listed as a doubt.", "states": "All of these are r²SCAN+rVV10's, unless a key names another method. An atom's number is its place in the cell, and a bonded neighbour is any atom within about 1.3 times the sum of the covalent radii, which at a saddle can be a mere contact. Energies count from the surface before the step, with any arriving gas far away. An imaginary wavenumber is from DFT's curvature along a direction that the optimiser's model gave, so its size is a lower limit. The dipole is the whole cell's, and is positive where its positive end is on top. Lists of vibrations hold the other atoms still, and so can give a smaller imaginary one. Positions are those of the molecule and the atoms that hold it, with the vacuum along +z."}, "known_errors": ["This method's transition states missed our check against measurements: r²SCAN+rVV10 put 18 of 19, mostly of small molecules on silicon and metals, lower against the gas than experiments do, and was off by 0.38 eV on average (76% of their mean size, or 3.7 decades in a rate at 250 °C), and rev-vdW-DF2 by 0.30 eV (59%). A second check judged r²SCAN+rVV10's mean errors by pass marks that we fixed beforehand. Its measurements are mostly of small molecules, and its desorptions mostly of weakly bound ones, near 200 K. The 55 free-energy barriers to desorption from metals were 22% off, mostly too high, which passes, but is no better than guessing one value for all (rev-vdW-DF2 was 30% off, mostly too low, and misses). Without Au and Ag r²SCAN+rVV10's error is 32%, which would miss. The 31 on bare oxides and graphite were 18% off, which passes (rev-vdW-DF2 was 29% off, and misses). The 20 prefactors of desorption were 1.5 decades off, mostly too high, which only just passes, but is no better than guessing one value for all. The 16 free-energy barriers to a first reaction on metals were 26% off, mostly too low, which misses (rev-vdW-DF2 was 26% off, mostly too low, and misses). The 14 free-energy barriers to a layer's decomposition on metals were 51% off, mostly too high, which misses, and is no better than guessing one value for all (rev-vdW-DF2 was 50% off, and misses). The worst was four times too high, in a perfect layer that left its fragments no free site, and 3 more layers gave no value. The 10 chances that a precursor reacts at a collision were 4.2 decades off, too high in 8, which misses, and is no better than guessing one value for all (rev-vdW-DF2 was 4.0 decades off, too high in 8, and misses). About half of those references are our estimates from the dose that saturates a face, whereas the calculation is for its best site. The 12 chances that H₂ or CH₄ reacts at a collision with a metal were 1.6 decades off, too high in 12, which passes (rev-vdW-DF2 was 1.0 decades off, too high in 10, and passes). The 43 full layers' densities were 27% off, which misses. On metals the outcome was right for 42 of 43 molecules that react on heating, and 18 of 27 that leave whole, which misses. Another 5 of its slowest cases hadn't ended. No rate was checked for a precursor of Mo, Ru or Hf, on a native oxide, or for any precursor on a layer.", "Outside the rates, energies are electronic ones, extrapolated to no smearing, with no zero-point, thermal or entropy terms and no spin–orbit coupling. They hold for this slab and coverage, and the slab's size wasn't varied for this case.", "The layer is one small, perfect patch, and its neighbours' rearranging adds noise to every energy. A molecule beside a gap, a step or an earlier loss may go much sooner. One that has made further bonds to the face or to its neighbours, which this layer leaves out, may go much later.", "These are calculated steps on ideal slabs, and no forecast of whether or where a film grows, even where the methods agree. A rule that we built on such steps called 22 of 50 published cases of selective deposition rightly (44%), where always saying “no selectivity” gets 25."], "doubts": ["Only the scission of one of each molecule's Si–C bonds was searched. Its other bonds may part far sooner.", "Some of these results are doubtful; see the notes after them."], "reactions": [{"sort": "Si–C scission", "equation": "C₆H₁₃F₃NSi* → CH₃* + C₅H₁₀F₃NSi*", "reacting_bonds": {"where_the_path's_search_began": "with the C brought to a W atom bonded to one C, one Si and ten W, for the first molecule that was tried", "bonds_to_break": ["Si113–C114"], "pairs_that_the_search_drew_together": ["C114–W65"], "bonds_free_to_break_or_stay": ["N129–W66"]}, "outcome": "One saddle was found on the path.", "values": [{"quantity": "energy of the highest saddle, from the surface before it", "eV": {"r²SCAN+rVV10": 0.93, "optB88-vdW": 0.89, "rev-vdW-DF2": 0.88, "RPBE": 0.91}, "agreement": "The slab's 3 methods with dispersion agree on the sign, and span 0.05 eV, or 5% of r²SCAN+rVV10's value. RPBE, without dispersion, has the same sign as r²SCAN+rVV10."}, {"quantity": "reaction energy with all the products on the surface, from the surface before it", "eV": {"r²SCAN+rVV10": 0.66, "optB88-vdW": 0.64, "rev-vdW-DF2": 0.62, "RPBE": 0.67}, "agreement": "The slab's 3 methods with dispersion agree on the sign, and span 0.04 eV, or 6% of r²SCAN+rVV10's value. RPBE, without dispersion, has the same sign as r²SCAN+rVV10."}], "notes": ["Where two minima follow each other on the path, the saddle between them wasn't located. They can differ in conformation or in bonding."], "states": [{"state": "the path's start", "is": "a minimum", "energy_eV": 0.05, "lengths_Å": {"Si113–C114": 1.91, "C114–W65": 3.21, "N129–W66": 2.27}}, {"state": "intermediate 1", "is": "a minimum", "energy_eV": 0.0, "lengths_Å": {"Si113–C114": 1.91, "C114–W65": 2.72, "N129–W66": 2.28}}, {"state": "the saddle", "is": "a saddle", "energy_eV": 0.93, "lengths_Å": {"Si113–C114": 2.44, "C114–W65": 2.35, "N129–W66": 2.29}, "imaginary_wavenumber_per_cm": 227, "bonded_neighbours_Å": {"W65": "C114 2.35, Si113 2.59, 10 W at 2.72 to 3.21", "W66": "N129 2.29, Si113 2.72, 10 W at 2.74 to 3.20", "Si113": "N129 1.84, C123 1.90, W82 2.47, W65 2.59, W66 2.72", "C114": "H117 1.09, H115 1.09, H116 1.11, W65 2.35", "N129": "C130 1.47, C128 1.48, Si113 1.84, W66 2.29"}, "bader_charges_e": {"W65": 0.23, "W66": 0.27, "Si113": 1.34, "C114": -0.44, "N129": -1.46}, "work_function_eV": 3.88, "dipole_e_Å": 0.96}, {"state": "the path's end", "is": "a minimum", "energy_eV": 0.66, "lengths_Å": {"Si113–C114": 2.92, "C114–W65": 2.26, "N129–W66": 2.28}, "bonded_neighbours_Å": {"W65": "C114 2.26, Si113 2.60, 10 W at 2.70 to 3.23", "W66": "N129 2.28, Si113 2.72, 10 W at 2.74 to 3.22", "Si113": "N129 1.84, C123 1.90, W82 2.45, W65 2.60, W66 2.72", "C114": "H117 1.09, H115 1.09, H116 1.14, W65 2.26, W70 2.43", "N129": "C130 1.47, C128 1.48, Si113 1.84, W66 2.28"}, "bader_charges_e": {"W65": 0.27, "W66": 0.28, "Si113": 1.16, "C114": -0.45, "N129": -1.46}, "work_function_eV": 3.91, "dipole_e_Å": 0.93, "other_bonds_since_the_reactants": "W70–C114 and W70–H116 formed"}], "vibrations_at_its_top": {"method": "r²SCAN+rVV10, harmonic, with imaginary wavenumbers written as negative", "moving_atoms": "CH5Si", "zero_point_energy_less_the_reactants_eV": -0.04, "wavenumbers_per_cm": [3114, 3025, 2792, 2449, 2414, 1440, 1383, 1255, 1242, 1124, 1062, 707, 625, 580, 503, 429, 382, 350, 240, 206, -215]}, "positions_Å": {"the saddle": "W65 2.15 6.58 12.74; W66 -0.60 8.23 12.75; W82 -0.38 5.44 12.67; Si113 0.43 6.62 14.69; C114 2.84 6.85 14.97; H115 2.59 7.69 15.63; H116 3.93 6.94 14.81; H117 2.80 5.93 15.55; C123 0.35 5.82 16.41; C128 -1.54 8.23 15.81; N129 -0.30 8.27 15.02; C130 0.56 9.31 15.61", "the path's end": "W65 2.17 6.59 12.76; W66 -0.60 8.23 12.74; W70 4.64 7.67 12.78; W82 -0.39 5.44 12.68; Si113 0.41 6.61 14.67; C114 3.32 6.90 14.67; H115 3.09 7.71 15.37; H116 4.46 6.86 14.64; H117 3.18 5.95 15.19; C123 0.67 5.93 16.43; C128 -1.58 8.23 15.80; N129 -0.34 8.26 15.01; C130 0.54 9.27 15.61"}}], "rates": {"about": "Rates are by transition-state theory, from each named method's energies on r²SCAN+rVV10's structures, with a value for each temperature. The spread is the range of the methods' logarithms. rev-vdW-DF2 and optB88-vdW are close kin, so their agreement shows little. Gases are ideal, with their translation, rigid rotation, symmetry number and spin. Calculated vibrations are r²SCAN+rVV10's harmonic ones, of the whole molecule and of the surface's light atoms that it engages. A small imaginary one counts as real, and any under 50 cm⁻¹ is raised to that. Estimated vibrations come from a rule of ours, which turns a gas's rigid motions into soft vibrations and is fitted to calculated ones, so their prefactors are only typical ones. On 919 calculated states, most of them outside that fit, it misses the free energy's thermal part by 12% on average (about 13-fold in a rate at 280 °C), and by far more with bulky ligands, so it's shifted to match a like calculated state where there is one. “At once” marks a constant over kT/h, about 10¹³ s⁻¹, where this theory fails and no spread is given. A reaction's rate is how fast an unreacted site is converted for good, if that were its only reaction. A product can fall back until its by-product leaves, or until a further step uses it up, which is assumed to take a second. Only the time that a site spends unreacted is counted, so a rate can exceed that step's. Tunnelling, other conformers and a weakly bound molecule's free gliding are left out, so the spread isn't the whole error. These are single steps on an ideal face, and not rates of growth.", "celsius": [150, 250, 350, 450], "reactions": [{"equation": "C₆H₁₃F₃NSi* → CH₃* + C₅H₁₀F₃NSi*", "note": "By r²SCAN+rVV10 at 150 °C its product mostly falls back, so its rate rests on the assumed further step, and would be higher if that is quicker, as when its parts move apart on the metal or one of them desorbs.", "vibrations": "calculated and estimated", "over_its_transition_state": {"log10_prefactor_per_second_at_250_C": 13.0, "arrhenius_activation_energy_eV_at_250_C": {"r²SCAN+rVV10": 0.91, "rev-vdW-DF2": 0.86, "optB88-vdW": 0.87}, "log10_rate_constant_per_second": {"r²SCAN+rVV10": [2.2, 4.3, 5.7, 6.7], "rev-vdW-DF2": [2.7, 4.7, 6.0, 7.0], "optB88-vdW": [2.7, 4.6, 6.0, 7.0], "spread": [0.5, 0.4, 0.3, 0.3]}}, "log10_reverse_rate_constant_per_second": {"r²SCAN+rVV10": [9.8, 10.5, 11.0, 11.3], "rev-vdW-DF2": [9.8, 10.5, 11.0, 11.3], "optB88-vdW": [10.0, 10.6, 11.1, 11.4], "spread": [0.2, 0.1, 0.1, 0.1]}, "log10_rate_of_first_reaching_its_product_per_site_per_second": {"r²SCAN+rVV10": [2.2, 4.3, 5.7, 6.7], "rev-vdW-DF2": [2.7, 4.7, 6.0, 7.0], "optB88-vdW": [2.7, 4.6, 6.0, 7.0], "spread": [0.5, 0.4, 0.3, 0.3]}, "log10_rate_per_site_per_second": {"r²SCAN+rVV10": [-7.6, -6.2, -5.3, -4.7], "rev-vdW-DF2": [-7.1, -5.8, -5.0, -4.4], "optB88-vdW": [-7.3, -6.0, -5.1, -4.5], "spread": [0.5, 0.4, 0.3, 0.3]}}]}, "notes_on_the_results": {"doubts": ["In C₆H₁₃F₃NSi* → CH₃* + C₅H₁₀F₃NSi* nothing was followed to the gas. Its products lie where the path ended, which may be far above their lowest places. So the molecule may decompose nearly as fast as it crosses that top."]}, "run_times": ["r²SCAN+rVV10 relaxation, with the learned potential PET-MAD choosing the steps, 3 runs (140 atoms): 387 to 2,786 s each on 16 vCPUs (Intel Xeon).", "r²SCAN+rVV10 single point, with a search for lower electronic states, 7 runs (140 atoms): 1,181 to 5,431 s each on 16 vCPUs (AMD EPYC, Intel Xeon).", "search for the step's paths with the learned potential PET-MAD and D3(BJ) (140 atoms): 1,702 s on 32 vCPUs (Intel Xeon).", "r²SCAN+rVV10 search for saddles and their ends in the DFT code, with the learned potential PET-MAD choosing the steps (140 atoms): 18,121 s on 16 vCPUs (Intel Xeon).", "rev-vdW-DF2 single point, with a search for lower electronic states (140 atoms): 584 s on 16 vCPUs (AMD EPYC).", "optB88-vdW single point, with a search for lower electronic states (140 atoms): 671 s on 16 vCPUs (AMD EPYC).", "RPBE single point, with a search for lower electronic states (140 atoms): 2,531 s on 16 vCPUs (Intel Xeon).", "rev-vdW-DF2 single points on 2 structures in the DFT code, with a search for lower electronic states (140 atoms): 1,662 s on 16 vCPUs (Intel Xeon).", "optB88-vdW single points on 2 structures in the DFT code, with a search for lower electronic states (140 atoms): 1,567 s on 16 vCPUs (AMD EPYC).", "RPBE single points on 2 structures in the DFT code, with a search for lower electronic states (140 atoms): 934 s on 16 vCPUs (AMD EPYC).", "r²SCAN+rVV10 force constants by finite differences in the DFT code, 4 runs (140 atoms): 1,945 to 6,278 s each on 16 vCPUs (Intel Xeon)."]}